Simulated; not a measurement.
{"formula": "ZnCo2O4", "space_group": "Fd-3m", "property": "the optical frequencies, with the atoms that move in each", "method": {"name": "lattice dynamics at Γ, starting from the crystal as relaxed in AM05", "program": "VASP 6.6.1", "run_in": "AM05", "as_run": ["VASP calculated the vibrations at Γ from displacements in AM05, for the relaxed crystal."], "in_general": "The harmonic frequencies at the zone centre of the primitive cell are calculated in the ground state's own method and magnetic order, for a metal or an insulator. They leave out the longitudinal shift, anharmonicity and the rest of the zone, so they can't show that a crystal is stable. Against 15 or more crystals' measurements, r²SCAN's and HSE06's highest frequency was typically 2 or 3% off, more if soft. Our DFT code gives the force constants, or VASP the forces on displaced atoms, from which our own scripts take them. The scripts impose the crystal's symmetry and the acoustic sum rule, and find the modes."}, "notes": ["VASP calculated the vibrations at Γ from displacements in AM05, for the relaxed crystal."], "values": {"lowest_optical_vibration_at_Γ_in_cm⁻¹": 174, "highest_vibration_at_Γ_without_the_longitudinal_shift_in_cm⁻¹": 692}, "structure": {"origin_choice": 2, "cell": {"a": 8.045}, "sites": [["Zn", "8a", 0.125, 0.125, 0.125], ["Co", "16d", 0.5, 0.5, 0.5], ["O", "32e", 0.2648, 0.2648, 0.2648]], "relaxed_in": "AM05", "starting_structure": "a calculated one from the Materials Project"}, "notes_on_the_results": {"notes": ["Optical vibrations at Γ in cm⁻¹, each with the element that has the largest share of its kinetic energy: 174 (×3, 95% Zn), 196 (×3, 65% Zn), 239 (×3, 76% Co), 370 (×2, 96% Co), 381 (×3, 84% Co), 439 (×3, 100% O), 465 (×2, 100% O), 471 (100% Co), 508 (×3, 97% O), 510 (×3, 76% O), 518 (×2, 96% O), 575 (×3, 68% O), 602 (×3, 98% O), 630 (×3, 88% O), 669 (100% O), 692 (100% O). In a polar crystal these are the transverse frequencies.", "Each element's frequency in cm⁻¹, if one of its atoms moved in every primitive cell, all in step, with the other atoms held, as a root mean square over sites and directions: Zn 206, Co 373 and O 528. The root mean square of all the frequencies at Γ, with the three acoustic ones as zero, is 453 cm⁻¹."]}, "run_times": {"this_calculation": ["VASP, AM05 forces in one displaced cell for Γ phonons, 4 runs (14 atoms, 7×7×7 k-mesh): 3.1 to 5.5 min each on 16 vCPUs (AMD EPYC), summing to 18 min."]}}